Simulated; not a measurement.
{"formula": "BiCu3S3", "space_group": "P2_12_12_1", "property": "Bader charges", "method": {"name": "r²SCAN, with Bader's analysis of the density", "program": "our DFT code", "known_error": "In our tests on over 100 crystals, our DFT code's and VASP's mean charges of an element differed by 0.01 e in the median, and by about 0.3 e at most, in perchlorates, where our DFT code's match a calculation with all the electrons."}, "notes": ["A Bader charge is not an oxidation state: in a salt it's usually smaller, and in an alloy it also counts how the atoms share the space.", "Our own script averages the atoms' charges, and gives any maximum of the density on a bond between two like atoms of a non-metal or metalloid to those atoms.", "The values leave out spin–orbit coupling.", "The remaining notes are on the crystal's structure and ground state.", "r²SCAN puts Cu's and Ag's filled d levels too high, so such a compound's gap is typically 0.6 to 1.1 eV too narrow, and can close.", "With spin–orbit coupling a gap in r²SCAN is usually too narrow, so it needn't be nearer the real one than the gap without."], "caution": "The crystal's structure or ground state is in some doubt; see the notes after the results.", "structure": {"cell": {"a": 6.659, "b": 7.73, "c": 10.46}, "sites": [["Bi", "4a", 0.1232, 0.1961, 0.263], ["Cu", "4a", 0.0256, 0.5599, 0.5417], ["Cu", "4a", 0.0645, 0.1734, 0.5962], ["Cu", "4a", 0.1282, 0.3637, 0.9145], ["S", "4a", 0.0932, 0.8088, 0.4271], ["S", "4a", 0.1019, 0.8271, 0.0585], ["S", "4a", 0.118, 0.5514, 0.7491]], "relaxed_in": "r²SCAN", "starting_structure": "a measured one from the Crystallography Open Database"}, "values": {"mean_charges_e": {"Bi": 1.24, "Cu": 0.47, "S": -0.88}, "mean_basin_volumes_Å3": {"Bi": 24.6, "Cu": 13.8, "S": 22.9}}, "ground_state": {"method": "r²SCAN", "program": "our DFT code", "energy_above_hull_meV_per_atom": 12, "magnetic_order": "none"}, "notes_on_the_results": {"notes": ["The remaining notes are on the crystal's structure and ground state.", "The ground state's band edges weren't searched for again with spin–orbit coupling, so its gap with that may be too wide."]}, "run_times": {"this_property": ["Our DFT code, r²SCAN single point with Bader charges (28 atoms, 72 k-points): 29 s on 16 vCPUs (AMD EPYC)."]}}